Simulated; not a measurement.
{"formula": "Sr2MgZn3", "space_group": "Fmmm", "property": "electric field gradients and quadrupole couplings", "method": {"name": "r²SCAN", "program": "dft", "known_error": "In our tests on 74 crystals, 83 quadrupole couplings of various elements lay typically 10% from the measured ones, and within 25% four times in five, though small ones can be far off."}, "notes": ["The gradients are for atoms at rest. Vzz is the tensor's principal value of largest size. A coupling is the size of eQVzz/h, for the isotope's tabulated quadrupole moment Q (Stone, IAEA, INDC(NDS)-0833, 2021). A site's number counts its element's sites in the structure's order."], "caution": "Some of these results are doubtful; see the notes after them.", "structure": {"cell": {"a": 8.655, "b": 9.333, "c": 16.123}, "sites": [["Sr", "8f", 0.25, 0.25, 0.25], ["Sr", "8g", 0.2481, 0, 0], ["Mg", "8i", 0, 0, 0.3333], ["Zn", "8i", 0, 0, 0.1604], ["Zn", "16m", 0, 0.2404, 0.0803]], "relaxed_in": "r²SCAN", "starting_structure": "a calculated one from the Alexandria database"}, "values": {"sites": {"Sr1": {"Vzz_1e21_V_per_m2": -1.35, "asymmetry": 0.52, "isotope": "87Sr", "quadrupole_coupling_size_MHz": 9.95, "highest_NQR_line_MHz": 1.62}, "Sr2": {"Vzz_1e21_V_per_m2": -2.66, "asymmetry": 0.23, "isotope": "87Sr", "quadrupole_coupling_size_MHz": 19.6, "highest_NQR_line_MHz": 3.26}, "Mg": {"Vzz_1e21_V_per_m2": 1.8, "asymmetry": 0.05, "isotope": "25Mg", "quadrupole_coupling_size_MHz": 8.68, "highest_NQR_line_MHz": 2.6}, "Zn1": {"Vzz_1e21_V_per_m2": 5.26, "asymmetry": 0.37, "Vzz_axis": "along a", "isotope": "67Zn", "quadrupole_coupling_size_MHz": 15.5, "highest_NQR_line_MHz": 4.54}, "Zn2": {"Vzz_1e21_V_per_m2": 6.41, "asymmetry": 0.25, "Vzz_axis": "along a", "isotope": "67Zn", "quadrupole_coupling_size_MHz": 18.9, "highest_NQR_line_MHz": 5.6}}}, "ground_state": {"method": "r²SCAN", "program": "dft", "energy_above_hull_meV_per_atom": 58, "magnetic_order": "none"}, "notes_on_the_results": {"notes": ["At Sr1, Sr2 and Mg, a coarser mesh of k-points may change the gradient by up to a quarter, or by 0.04 × 10²¹ V/m² where it is small."]}, "run_times": {"this_property": ["r²SCAN single point with electric field gradients (12 atoms, 600 k-points): 17 s on 16 vCPUs (AMD EPYC).", "r²SCAN single point with electric field gradients (12 atoms, 252 k-points): 44 s on 4 vCPUs (Intel Xeon).", "Together these used 7.5 vCPU-minutes."]}}